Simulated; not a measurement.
{"formula": "Li8NpSe6", "space_group": "R-3", "property": "band gap", "method": {"name": "HSE06, without phonons or spin–orbit coupling", "program": "dft", "known_error": "We have no test on such magnets, and in our tests on four magnetic dioxides of actinides HSE06 missed the measured gap by 0.3 eV on average."}, "notes": ["Whether the gap is direct is judged in the zone of the magnetic cell, which is twice as large as the crystal's primitive cell and folds its bands.", "Spin–orbit coupling, which is left out, splits a partly filled f shell, and may change this gap markedly.", "The remaining notes are on the crystal's structure and ground state.", "A partly filled 5f shell has several states in r²SCAN, and a calculation can end in one that is up to 0.1 eV per atom above the lowest, with another gap and another ranking of the magnetic orders.", "The ground state's moments on neptunium are the spins alone, without the orbital moments that spin–orbit coupling brings. The real moments on neptunium, and their order, may be quite different, or they may vanish.", "r²SCAN puts the filled 5f levels of neptunium too high and the empty ones too low, so the real gap may be much wider than r²SCAN's.", "r²SCAN can choose the wrong magnetic order, or give one to a crystal that really has none."], "caution": "The crystal's structure or ground state is in some doubt; see the notes after the results.", "structure": {"cell": {"a": 7.174, "c": 20.128}, "sites": [["Li", "6c", 0, 0, 0.3365], ["Li", "18f", 0.0078, 0.3497, 0.877], ["Np", "3a", 0, 0, 0], ["Se", "18f", 0.0053, 0.3263, 0.0806]], "relaxed_in": "r²SCAN", "starting_structure": "a calculated one from the Alexandria database"}, "values": {"band_gap_eV": 2.51, "gap_type": "indirect", "least_direct_gap_eV": 2.61, "band_gap_with_spin_orbit_eV": null}, "ground_state": {"method": "r²SCAN", "program": "dft", "energy_above_hull_meV_per_atom": 3, "band_gap_eV": 1.48, "band_gap_with_spin_orbit_eV": 1.35, "magnetic_order": "antiferromagnetic"}, "notes_on_the_results": {"notes": ["HSE06 with spin–orbit coupling isn't set up here for magnets. The change that the coupling makes in r²SCAN would leave a gap of 2.38 eV, but what it does to this partly filled shell there needn't hold in HSE06.", "The remaining notes are on the crystal's structure and ground state.", "The spins lie 7.2 Å or more apart and hardly couple, so they would be paramagnetic at all but the lowest temperatures.", "The ground state's band edges weren't searched for again with spin–orbit coupling, so its gap with that may be too wide."]}, "run_times": {"this_property": ["HSE06 single point with band energies, 2 runs (30 atoms, 12 k-points, bands at 8 k-points, spin-polarised): 11 to 16 min each on 32 vCPUs (Intel Xeon).", "PBEsol+U single point, with its SCF unconverged (30 atoms, 6 k-points, spin-polarised): 99 s on 4 vCPUs (Intel Xeon).", "PBEsol+U single point, 2 runs (30 atoms, 6 k-points, spin-polarised): 34 s to 7.5 min each on 4 vCPUs (Intel Xeon).", "PBEsol+U search for the lowest filling of the orbitals (30 atoms, 6 k-points, spin-polarised, light settings): 7.4 min on 4 vCPUs (Intel Xeon).", "Together these used 15 vCPU-hours."]}}